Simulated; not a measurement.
{"formula": "CuMnFeTe3", "space_group": "P2_1/m", "property": "electric field gradients and quadrupole couplings", "method": {"name": "r²SCAN+rVV10", "program": "dft", "known_error": "In our tests on 74 crystals, none a known magnet or with a U, 83 quadrupole couplings lay typically 10% from the measured ones, but small ones can be far off, and in four salts with nearly degenerate d orbitals Fe's Mössbauer splittings were mostly 1.6 to 3 times too large."}, "notes": ["The gradients are for atoms at rest. Vzz is the tensor's principal value of largest size. A coupling is the size of eQVzz/h, for the isotope's tabulated quadrupole moment Q (Stone, IAEA, INDC(NDS)-0833, 2021). A site's number counts its element's sites in the structure's order.", "Spin–orbit coupling is left out, which can move the gradients at and beside Te. In our tests it moved some heavy elements' by next to nothing, and Bi's in Bi₂Se₃ by over half.", "The gradients are those of the magnetic state, whose order, uneven filling of the orbitals or slight distortion can give a site a gradient or an asymmetry that the structure's symmetry forbids. Where it makes a site's atoms differ, the largest is given. An NQR line leaves out the hyperfine field of that order, which would split it.", "The remaining notes are on the crystal's structure and ground state.", "r²SCAN+rVV10 can give a metal moments that are too large, or that the real one lacks, and can choose the wrong order."], "caution": "Some of these results are doubtful; see the notes after them.", "structure": {"cell": {"a": 7.708, "b": 3.731, "c": 10.372, "beta": 104.27}, "sites": [["Cu", "2e", 0.0866, 0.25, 0.0804], ["Mn", "2e", 0.7334, 0.25, 0.7058], ["Fe", "2e", 0.5388, 0.25, 0.4301], ["Te", "2e", 0.0837, 0.25, 0.8293], ["Te", "2e", 0.2177, 0.25, 0.4914], ["Te", "2e", 0.4347, 0.25, 0.1728]], "relaxed_in": "r²SCAN+rVV10", "starting_structure": "a calculated one from the Open Quantum Materials Database"}, "values": {"sites": {"Cu": {"Vzz_1e21_V_per_m2": -1.07, "asymmetry": 0.76, "Vzz_axis": "at 86° to its shortest bond (to Te)", "isotope": "63Cu", "quadrupole_coupling_size_MHz": 5.7, "highest_NQR_line_MHz": 3.11}, "Mn": {"Vzz_1e21_V_per_m2": -1.57, "asymmetry": 0.13, "isotope": "55Mn", "quadrupole_coupling_size_MHz": 12.5, "highest_NQR_line_MHz": 3.73}, "Fe": {"Vzz_1e21_V_per_m2": -2.01, "asymmetry": 0.71}, "Te1": {"Vzz_1e21_V_per_m2": 20.2, "asymmetry": 0.48}, "Te2": {"Vzz_1e21_V_per_m2": -8.06, "asymmetry": 0.33}, "Te3": {"Vzz_1e21_V_per_m2": 11.5, "asymmetry": 0.93}}}, "ground_state": {"method": "r²SCAN+rVV10", "program": "dft", "energy_above_hull_meV_per_atom": 45, "magnetic_order": "ferrimagnetic"}, "notes_on_the_results": {"notes": ["At Cu, a coarser mesh of k-points changes the gradient by 5%.", "By Löwdin's projections, Cu's d orbitals hold 9.76 electrons, and dxy + dx²−y² − (dxz + dyz)/2 − dz² is −0.04, with z along the axis of Vzz. These counts move charge from anions to cations, so they compare only between sites with like neighbours, and to about 0.03 electron. A positive imbalance makes Vzz more positive, but uneven p orbitals, which aren't counted, often outweigh it.", "At Mn, Fe, Te1, Te2 and Te3, a coarser mesh of k-points may change the gradient by up to a quarter, or by 0.04 × 10²¹ V/m² where it is small.", "Where the asymmetry is near 1, Vzz's sign and axis say little."]}, "run_times": {"this_property": ["r²SCAN+rVV10 single point with electric field gradients, 2 runs (12 atoms, spin-polarised): 85 s (320 k-points) and 2.7 min (672 k-points) on 16 vCPUs (AMD EPYC).", "r²SCAN+rVV10 single point (12 atoms, 336 k-points, spin-polarised): 93 s on 16 vCPUs (AMD EPYC).", "Together these used 91 vCPU-minutes."]}}